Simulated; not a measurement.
{"formula": "FeBO3", "space_group": "P6_3/mmc", "property": "magnetic ordering temperature, exchange couplings and magnons", "method": {"name": "r²SCAN+U (U = 2.5 eV on Fe) fit to collinear orders' energies, with a classical Monte Carlo", "program": "The DFT code and UppASD 6.0.2", "known_error": "On oxides and fluorides with a U it was mostly too low, and came within a quarter of the measured ordering temperature for 7 of 9 in our first test but only 1 of 11 in a second, where it gave 0.1 to 2 times the measured one, and it was far too high for a ferromagnetic iodide."}, "notes": ["These values belong to the calculated collinear order, which may well not be the real one, and another order would have others.", "The couplings are from the energies of collinear orders, with the relaxed crystal held. 12 runs were made, in cells of up to 20 atoms. The k-meshes have 36 to 125 points.", "The model leaves out anisotropy, which can hold a collinear order against a small gain.", "The Curie–Weiss temperature is much rougher than an ordering temperature, and can have the wrong sign where couplings compete.", "A coupling's neighbours are the number of such pairs that an atom of its first site has, on average.", "With the same couplings, quantum spins S would have mean-field and Curie–Weiss temperatures (S + 1)/S times as large as these classical ones.", "With a U the couplings and magnons may still be too strong. Classical spins order too low, which can hide that in the temperature.", "The remaining notes are on the crystal's structure and ground state.", "In our tests on oxides, the gap in r²SCAN with a U missed measured ones by 0.5 eV on average, and was about as often too wide as too narrow.", "r²SCAN+U can choose the wrong magnetic order, or give one to a crystal that really has none."], "caution": "Some of these results are doubtful; see the notes after them.", "values": {"neel_temperature_K": null, "mean_field_temperature_K": null, "curie_weiss_temperature_K": -173, "model_keeps_the_order": false, "magnon_bandwidth_meV": null, "mean_spins_with_what_they_induce_μB": {"Fe": 5.0}, "chief_couplings": [{"pair": "Fe–Fe", "distance_Å": 2.7, "neighbours": 2, "spins": "opposed", "J_meV": -6.25}, {"pair": "Fe–Fe", "distance_Å": 4.96, "neighbours": 6, "spins": "67% opposed", "J_meV": -4.61}, {"pair": "Fe–Fe", "distance_Å": 5.41, "neighbours": 2, "spins": "parallel", "J_meV": -0.88}, {"pair": "Fe–Fe", "distance_Å": 5.65, "neighbours": 12, "spins": "33% opposed", "J_meV": -0.24}]}, "structure": {"cell": {"a": 4.96, "c": 5.406}, "sites": [["Fe", "2a", 0, 0, 0], ["B", "2c", "1/3", "2/3", 0.25], ["O", "6h", 0.1737, 0.3474, 0.25]], "relaxed_in": "r²SCAN+U (U = 2.5 eV on Fe)", "starting_structure": "a calculated one from the Alexandria database"}, "ground_state": {"method": "r²SCAN+U", "program": "dft", "energy_above_hull_meV_per_atom": 148, "magnetic_order": "antiferromagnetic"}, "notes_on_the_results": {"notes": ["They are fitted to E = −Σ J e·e over pairs of unit vectors, so a positive J favours parallel spins. There are 5 couplings, out to 7.3 Å, which take in those of longer bonds. Of the couplings, 1 is too small to tell from none, and taken as none. The fit misses the energies by 0.08 meV per spin, where those energies span 32 meV per spin.", "All of one atom's couplings add up to: Fe +19.0 meV. In such a sum each counts as positive where it favours this order. In the model, parallel spins lie 32 meV per spin above this order, with the structure held.", "Cooled in UppASD, the model ends in a spiral or canted state, 2.1 meV per spin below this order. That gain is 17.8% of the cooled state's energy. In that state the Fe–Fe pairs at 4.96 Å that are parallel in this order have a mean cosine of −0.50, and the Fe–Fe pairs at 4.96 Å that are opposed in this order have a mean cosine of −0.50.", "In a classical Monte Carlo (UppASD) the cooled state orders at 45 K, against 89 K in mean field. Since that state isn't the collinear order that was calculated, neither of its temperatures is given as a value.", "The remaining notes are on the crystal's structure and ground state.", "The crystal lies 148 meV per atom above another structure of this formula, a measured one (COD 1511131) in space group R-3c.", "A non-collinear magnetic order, of which none was calculated, is likely to be lower."]}, "run_times": {"this_property": ["r²SCAN+U single point, 12 runs (spin-polarised): from 8 s (10 atoms, 5×5×5 k-mesh) to 18 s (20 atoms, 45 k-points) on 4 vCPUs (Intel Xeon), summing to 2.8 min.", "UppASD, classical Heisenberg Monte Carlo temperature scan with the model's ground state (4 spins and 44 couplings per cell, supercells of some thousands of spins): 42 s on 16 vCPUs (AMD EPYC).", "Together these used 22 vCPU-minutes."]}}